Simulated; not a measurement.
{"formula": "In2BiAs", "space_group": "I-42d", "property": "phonon spectrum", "method": {"name": "harmonic phonons by finite displacements in r²SCAN+rVV10", "program": "The DFT code for the forces and phonopy 4.13 for the interpolation, with our own scripts for the force constants and sums", "known_error": "In our tests on crystals that r²SCAN makes metals without moments, the entropy at 298 K was typically 2% from the measured one and at worst 13% too low (13 crystals), the highest optical frequency at Γ, without any longitudinal shift, typically 4% and at worst 14% (14), and the zone's boundary wasn't tested."}, "notes": ["The force constants are from frozen waves at 4 distinct wavevectors, on a superlattice that is at least 12 Å across.", "The electrons are smeared by 0.15 eV, which weakens any anomaly that comes from the Fermi surface.", "The sums over the modes are given whether or not the crystal survives to each temperature, and leave out anharmonicity, thermal expansion and the electrons' part.", "The k-points can move a metal's low modes far: in our tests a denser mesh raised one by half in one metal, and made a large imaginary one real in another.", "An instability that the Fermi surface causes between the calculated wavevectors could be missed, as could a weak one to a uniform strain.", "The Debye temperature is that of a Debye spectrum with the same mean frequency, and can lie far from the usual one, which rests on the sound waves.", "The dispersion's lines are in the reciprocal axes of the conventional cell, and run from Γ up to the wave that doubles the primitive cell. A point with * is interpolated, which is least sure for the lowest branches, and can make a real mode imaginary.", "Wavevectors q are in the reciprocal axes of the conventional cell.", "The vibrations are calculated without spin–orbit coupling, which can shift them with such heavy atoms."], "caution": "Some of these results are doubtful; see the notes after them.", "structure": {"cell": {"a": 6.406, "c": 12.705}, "sites": [["In", "8d", 0.2818, 0.25, 0.125], ["Bi", "4a", 0, 0, 0], ["As", "4b", 0, 0, 0.5]], "relaxed_in": "r²SCAN+rVV10", "starting_structure": "a calculated one from the Alexandria database"}, "values": {"has_imaginary_modes": false, "highest_frequency_cm-1": 214, "optical_frequencies_at_gamma_cm-1": [31, 31, 51, 51, 52, 55, 125, 125, 132, 135, 135, 148, 148, 149, 156, 190, 190, 198, 210, 212, 212], "frequencies_at_zone_boundary_cm-1": {"q = (0, 0, 1)": [28, 28, 32, 32, 35, 35, 44, 44, 85, 85, 132, 132, 144, 144, 151, 151, 156, 156, 192, 192, 207, 207, 214, 214], "q = (1/2, 1/2, 0)": [29, 29, 30, 30, 37, 37, 54, 54, 102, 102, 126, 126, 144, 144, 149, 149, 152, 152, 193, 193, 202, 202, 213, 213], "q = (1/2, 0, 1/2)": [32, 34, 39, 44, 46, 46, 55, 60, 82, 94, 115, 118, 136, 144, 146, 146, 149, 158, 194, 194, 207, 208, 212, 212]}, "dispersion_cm-1": {"(ζ, 0, 0)": {"ζ = 0": [0, 0, 0, 31, 31, 51, 51, 52, 55, 125, 125, 132, 135, 135, 148, 148, 149, 156, 190, 190, 198, 210, 212, 212], "ζ = 1/4*": [20, 26, 33, 38, 38, 49, 49, 53, 59, 118, 118, 128, 139, 139, 146, 148, 150, 151, 192, 193, 200, 208, 213, 213], "ζ = 1/2*": [32, 33, 34, 44, 45, 49, 54, 61, 80, 103, 104, 124, 133, 145, 145, 146, 151, 157, 194, 197, 203, 208, 212, 213], "ζ = 3/4*": [31, 31, 35, 38, 41, 44, 48, 52, 87, 89, 115, 128, 140, 144, 148, 150, 155, 158, 194, 199, 204, 208, 212, 213], "ζ = 1": [28, 28, 32, 32, 35, 35, 44, 44, 85, 85, 132, 132, 144, 144, 151, 151, 156, 156, 192, 192, 207, 207, 214, 214]}, "(ζ, ζ, 0)": {"ζ = 0": [0, 0, 0, 31, 31, 51, 51, 52, 55, 125, 125, 132, 135, 135, 148, 148, 149, 156, 190, 190, 198, 210, 212, 212], "ζ = 1/8*": [15, 16, 29, 32, 35, 48, 49, 54, 57, 121, 122, 130, 137, 138, 148, 148, 149, 153, 191, 192, 199, 209, 212, 213], "ζ = 1/4*": [27, 30, 33, 36, 41, 46, 52, 54, 64, 117, 121, 126, 139, 140, 148, 148, 150, 151, 192, 194, 199, 208, 213, 213], "ζ = 3/8*": [31, 31, 34, 36, 38, 39, 51, 54, 84, 114, 124, 124, 140, 143, 148, 149, 151, 152, 192, 195, 199, 206, 213, 214], "ζ = 1/2": [29, 29, 30, 30, 37, 37, 54, 54, 102, 102, 126, 126, 144, 144, 149, 149, 152, 152, 193, 193, 202, 202, 213, 213]}, "(0, 0, ζ)": {"ζ = 0": [0, 0, 0, 31, 31, 51, 51, 52, 55, 125, 125, 132, 135, 135, 148, 148, 149, 156, 190, 190, 198, 210, 212, 212], "ζ = 1/4*": [9, 9, 21, 32, 32, 50, 50, 50, 51, 126, 126, 128, 137, 138, 148, 148, 149, 157, 190, 190, 201, 211, 211, 211], "ζ = 1/2*": [19, 19, 34, 34, 35, 45, 47, 47, 49, 117, 129, 129, 142, 146, 146, 146, 151, 157, 191, 191, 206, 210, 210, 212], "ζ = 3/4*": [26, 26, 32, 34, 34, 38, 45, 45, 66, 102, 131, 131, 145, 145, 147, 151, 153, 158, 192, 192, 208, 208, 211, 214], "ζ = 1": [28, 28, 32, 32, 35, 35, 44, 44, 85, 85, 132, 132, 144, 144, 151, 151, 156, 156, 192, 192, 207, 207, 214, 214]}}, "density_of_states": {"bin_width_cm-1": 20, "percent_of_modes": [1, 18, 15, 1, 3, 7, 8, 22, 0, 9, 16]}, "mean_frequency_cm-1": 119, "mean_frequency_by_element_cm-1": {"In": 113, "Bi": 85, "As": 164}, "debye_temperature_of_the_mean_frequency_K": 228, "widest_gap_cm-1": 32, "branch_groups": [{"branches": 18, "range_cm-1": [0, 158], "kinetic_energy_percent": {"In": 57, "Bi": 33, "As": 10}}, {"branches": 6, "range_cm-1": [190, 214], "kinetic_energy_percent": {"As": 70, "In": 30}}], "zero_point_energy_meV_per_atom": 22.1, "vibrational_free_energy_meV_per_atom": {"50 K": 20, "100 K": 12, "200 K": -17, "298 K": -57, "600 K": -226, "1000 K": -510}, "vibrational_entropy_J_per_K_mol_atoms": {"50 K": 9.4, "100 K": 20.1, "200 K": 35.0, "298 K": 44.4, "600 K": 61.5, "1000 K": 74.2}, "isochoric_heat_capacity_J_per_K_mol_atoms": {"50 K": 11.7, "100 K": 19.0, "200 K": 23.1, "298 K": 24.1, "600 K": 24.7, "1000 K": 24.9}, "isochoric_specific_heat_at_298_K_J_per_g_K": 0.188, "mean_on_site_force_constant_N_per_m": {"In": 111, "Bi": 122, "As": 136}, "rms_displacement_along_one_axis_at_298_K_Å": {"In": 0.135, "Bi": 0.128, "As": 0.118}, "rms_displacement_along_one_axis_at_0_K_Å": {"In": 0.045, "Bi": 0.038, "As": 0.045}, "rms_displacement_by_axis_at_298_K_Å": {"In": {"c": 0.135, "perpendicular to c": 0.135}, "Bi": {"c": 0.133, "perpendicular to c": 0.124}, "As": {"c": 0.115, "perpendicular to c": 0.119}}}, "ground_state": {"method": "r²SCAN+rVV10", "program": "dft", "energy_above_hull_meV_per_atom": 20, "magnetic_order": "none"}, "notes_on_the_results": {"notes": ["The zone's boundary is listed only where a wave doubles the cell. The softest mode there has 53% of its kinetic energy on Bi and 45% on In. Bi moves furthest.", "It's calculated as a metal, without LO–TO splitting, so if the real crystal has a gap, the top of each band of modes may be too low.", "The remaining notes are on the crystal's structure and ground state.", "The ground state's bands, in r²SCAN+rVV10, touch or overlap only slightly, and that functional can close a real gap."]}, "run_times": {"this_property": ["r²SCAN+rVV10 single point (8 atoms, 8×8×8 k-mesh): 73 s on 4 vCPUs (Intel Xeon).", "r²SCAN+rVV10 single point, 30 runs: from 26 s (8 atoms, 8×8×8 k-mesh) to 3.0 min (16 atoms, 256 k-points) on 16 vCPUs, summing to 47 min.", "phonopy, phonon spectrum and thermal properties from given force constants (8 atoms): 2 s on 4 vCPUs (AMD EPYC).", "phonopy, phonon density of states from given force constants (8 atoms): 2 s on 4 vCPUs (AMD EPYC).", "phonopy, phonon dispersion from given force constants (8 atoms): 2 s on 4 vCPUs (AMD EPYC).", "Together these used 13 vCPU-hours."]}}